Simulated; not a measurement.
{"formula": "Sr2NiRh", "space_group": "R3m", "property": "electron–phonon coupling and superconductivity", "method": {"name": "An attempt at harmonic phonons and their coupling to the electrons by linear response in r²SCAN, without spin–orbit coupling, and then at the isotropic Eliashberg equations, with an assumed μ* of 0.13, the conventional value (arXiv:cond-mat/9604124), which we take at the phonons' root mean square energy", "program": "dft", "known_error": "In our tests on 39 superconductors it gave 0.3 to 5.5 times the measured transition temperature, and typically 1.3 times, on 20 its λ was typically 1.5 times the value inferred from experiment, and a few metals that hardly superconduct, or don't, got transitions of up to 12 K."}, "notes": ["The second relaxation and the linear response have no dispersion forces."], "caution": "The crystal's structure or ground state is in some doubt; see the notes after the results.", "structure": {"cell": {"a": 4.166, "c": 24.036}, "sites": [["Sr", "3a", 0, 0, 0], ["Sr", "3a", 0, 0, 0.1645], ["Ni", "3a", 0, 0, 0.4154], ["Rh", "3a", 0, 0, 0.7491]], "relaxed_in": "r²SCAN+rVV10", "starting_structure": "a calculated one from the Alexandria database"}, "values": {"electron_phonon_coupling_lambda": null, "superconducting_temperature_K": null}, "ground_state": {"method": "r²SCAN+rVV10", "program": "dft", "energy_above_hull_meV_per_atom": 0, "magnetic_order": "antiferromagnetic", "kind_of_order_is_decided_in_this_method": false}, "notes_on_the_results": {"notes": ["No value is given. The ground state has moments, which a run in PBEsol didn't keep, and this calculation is of the crystal without them.", "Its Fermi surface has features that are too fine for the mesh. There were 3 runs, in which the phonons' mesh, the k-points and the Fermi surface's mesh stood for supercells of the following widths. At 13, 38 and 101 Å, the Fermi surface wasn't well resolved, and λ was 0.20. At 13, 38 and 152 Å, the same happened. At 13, 38 and 202 Å, the same happened. No larger mesh was tried, by our limits on a calculation's memory and time. The run's numbers follow all the same. They may be far off.", "The DFT code relaxed the crystal again in r²SCAN, where its volume is 2.4% larger. Linear response gave its harmonic phonons and their coupling to the electrons, on a mesh that stands for a supercell 13 Å wide. The electrons' smearing of 0.4 eV, with which the phonons were calculated, can hide a weak charge-density wave. For the sums over the Fermi surface, the phonons and their coupling were interpolated onto a much denser mesh.", "Coupling: λ = 0.20, with 1.05 states per eV per atom at r²SCAN's Fermi level. The density of states is averaged over much less than 0.1 eV, and a mean over that range differs from it. The phonons that couple have a logarithmic mean of 15.6 meV and a root mean square of 18.8 meV, so λ⟨ω²⟩ = 72 meV². That product goes inversely as the mass of the atoms that move, so it weighs light atoms most, and compares the strength of scattering only between crystals of like masses. The highest phonon is 28.4 meV.", "Phonons under 16.6 meV give half of λ. By wavevector, the 13% of the zone that couples most strongly gives half. The three lowest of the 12 branches give 19%. By the atoms that move, Sr gives 0.07, Ni gives 0.07 and Rh gives 0.06.", "Transition: the isotropic Eliashberg equations give none down to 0.1 K with an assumed repulsion of μ* = 0.13, or even 0.10.", "The coupling makes the electrons 1 + λ = 1.20 times as heavy, and with that their heat capacity over the temperature is γ = 11.88 mJ/(mol K²) per formula unit. The bands alone give a plasma energy of E = 2.7 eV and a Fermi speed of v = 0.29 × 10⁶ m/s, in the mean over directions. With no isotropic transition, no gap, penetration depth or coherence length is given.", "With an eighth of the points on the mesh for the Fermi surface, λ comes out within 1%. The density of states on the mesh for the Fermi surface is 20% above the converged one, so λ is probably about as much too high. The figure that is given for the states at the Fermi level is the converged one, and not the mesh's. These numbers are from the run at 13, 38 and 202 Å. At q = (0, 0, 1.5) and q = (0.5, 0, 0.5) in the reciprocal axes of the cell that is given, where a distortion would double the primitive cell, the phonons are merely interpolated, so an instability there could be missed.", "The remaining notes are on the crystal's structure and ground state.", "The magnetic order is undecided, since the lowest states are too close to rank with confidence. DFT often gives a metal weak moments that the real one lacks, so this one's may not be real."]}, "run_times": {"this_property": ["r²SCAN single point (4 atoms, 100 k-points): 5 s on 4 vCPUs (Intel Xeon).", "r²SCAN relaxation (4 atoms, 392 k-points, 6 steps): 22 s on 4 vCPUs (Intel Xeon).", "r²SCAN relaxation (4 atoms, 2,048 k-points, 2 steps): 6 s on 16 vCPUs (AMD EPYC).", "r²SCAN DFPT electron–phonon coupling with its ground state, Boltzmann resistivity and Eliashberg equations, 3 runs (4 atoms, 432 k-points, 16-point q-mesh): from 3.6 min (8,192-point fine k- and q-mesh) to 16 min (65,536-point fine k- and q-mesh) on 60 vCPUs (Intel Xeon), summing to 26 min.", "Together these used 26 vCPU-hours."]}}